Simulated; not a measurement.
{"formula": "Cu4AuAl", "space_group": "C2/m", "property": "optical response and colour of a metal", "method": {"name": "r²SCAN", "program": "dft", "known_error": "In our tests on 21 metals, its reflectance near 633 nm missed the measured one by 4 percentage points in the median, but by 19 to 28 in copper, TiN and AuAl₂, and in an earlier test by 38 in VN."}, "notes": ["The spectrum is that of independent particles, without local fields or spin–orbit coupling. The free electrons' damping isn't calculated, but taken as 0.1 eV. The transitions between bands are smeared by 0.1 eV, and their lifetimes, which would smooth peaks and dips, are left out.", "A reflectance is a flat surface's at normal incidence, and the colour is that of its mirror reflection in daylight. They and ε are means over polarisations. The film is free-standing and has that mean ε, and the sunlight is AM1.5G. The sphere is far smaller than the wavelength, and a value for a range is a mean over photon energy.", "r²SCAN puts the filled d bands of Cu too high, so any transitions from them begin too low, in a true metal by some tenths of an eV.", "The lowest plasmon is taken as the first energy at which ε₁ rises through zero with an ε₂ under 2, or under 5 if that zero is sharp."], "structure": {"cell": {"a": 8.393, "b": 3.696, "c": 5.298, "beta": 109.02}, "sites": [["Cu", "4i", 0.3256, 0, 0.6573], ["Cu", "4i", 0.3351, 0, 0.1775], ["Au", "2a", 0, 0, 0], ["Al", "2c", 0, 0, 0.5]], "relaxed_in": "r²SCAN", "starting_structure": "a calculated one from the Alexandria database"}, "values": {"unscreened_plasma_energy_of_free_electrons_eV": 8.2, "least_unscreened_plasma_energy_over_polarisations_eV": 8.14, "polarisation_of_plasmon_and_onset": "none, as they are those of the mean ε", "lowest_plasmon_eV": null, "interband_onset_eV": null, "reflectance_percent": {"450 nm": 47, "550 nm": 63, "633 nm": 84, "650 nm": 86}, "permittivity_at_633_nm": {"ε1": -13, "ε2": 4.5}, "interband_ε2": {"0.5 eV": 70, "0.75 eV": 39, "1 eV": 15, "1.25 eV": 9.1, "1.5 eV": 5.4, "2 eV": 3.7, "3 eV": 9.4, "5 eV": 5.2}, "plasmonic_quality_−ε1/ε2_at_633_nm": 2.8, "colour_CIELAB": {"L*": 85, "a*": 9, "b*": 17, "C*": 20}, "sunlight_absorbed_by_an_opaque_piece_percent": 21, "daylight_through_a_10_nm_film_percent": 48, "width_of_hyperbolic_range_eV": 0.0, "absorption_of_a_small_sphere_in_water_um2_per_um3": {"400 to 700 nm": 27, "700 to 1350 nm": 1.2}, "mean_interband_ε2_from_800_to_2500_nm": 24}, "ground_state": {"method": "r²SCAN", "program": "dft", "energy_above_hull_meV_per_atom": 13, "magnetic_order": "none"}, "notes_on_the_results": {"notes": ["The free electrons' plasma energy is 8.20 eV (8.3 at 29° from a, 8.2 along b and 8.1 at 48° from c). The mean ε₁ first rises through zero at 10.67 eV, but with an ε₂ of 2.1 that is too damped to count as a plasmon. With such a loss a zero counts only if its width is under a fifth of its energy, and this one's width is more than that energy. The mean ε has no plasmon up to 22 eV.", "Up to 8 eV, the mean ε₂ of the transitions between bands has a local peak of 9.7 at 3.2 eV. It is already over 1 at 0.3 eV, the lowest energy that is looked at, so no onset is given.", "At 633 nm, depending on the polarisation, the reflectance runs from 83 to 86%, a contrast of 3 points.", "The absorption of a small sphere of it in water has no strong, clear peak between 0.5 and 5 eV, but rises to 91 μm² per μm³ by 5 eV. The sphere's plasmon needs ε₁ near −3.5 and a small ε₂."]}, "run_times": {"this_property": ["r²SCAN single point with independent-particle optics (6 atoms, 864 k-points, 77 bands, k·p interpolation between the k-points): 1.7 min on 4 vCPUs (AMD EPYC)."]}}